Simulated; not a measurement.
{"series": "A free film of a compound in the phase tetragonal (P4₂/nmc) with (101) faces, 6 layers of cations thick, at its crystal's own lattice, bare, doped with 1 × (2 Nd for the host's cation and 1 O vacancy) in the cell", "what_changes": "the compound", "about": "These values are gathered from the members' own records, and the series may have further members that aren't given here. A pair of members is compared in the methods that have both. The methods disagree on it if two put it in opposite orders, each by more than any stated margin, and it's otherwise too close to tell if one is within that margin. Signs are counted likewise. A percentage is null where the mean size is within the margin. Agreement between methods doesn't show that they're right.", "quantities": [{"quantity": "the segregation energy from the second to the top layer, in eV for each atom of the first-named dopant", "methods_and_checks": ["Single points, in VASP unless another code is named, on r²SCAN+rVV10 structures that the learned potential PET-MAD searched, at 0 K with static nuclei. One-shot HSE06 is HSE06's energy and levels on r²SCAN+rVV10's orbitals, without self-consistency. Each member is in the lowest form that was found to keep its phase and its dopants' depth, and their sites in those needn't be alike. r²SCAN+rVV10's segregation energies, against 4 estimated from annealed surfaces (Y in ZrO2 and Al2O3, Ca in MgO and Mg in Al2O3): 143% off on average (our mark is 50%), and 3 are too large in size; 4 of 4 have the right sign. This missed our marks. Their trends across dopants, and the solution energies, are unchecked. A search with twice the effort, from another seed, found a lower form, by over 0.05 eV a cell, in 3 of 35 of the dopants' depths that keep their phase. The largest gain was 1.05 eV a cell, or 70% of their mean solution energy."], "members": [{"member": "HfO2", "note": "The film leaves its phase with the dopants in the middle, so no value here counts from that. The undoped film may have such a lower form too, whether or not its own record has found one, so this doesn't show that the dopants cause it.", "r²SCAN+rVV10": -0.551, "r²SCAN": -0.51, "PBEsol": -0.432, "LDA": -0.496, "one-shot HSE06": -0.457}, {"member": "ZrO2", "note": "Its record lists doubts. With the dopants in the middle, the bonds of a face's layer change by 0.37 Å, though the film passes our mark, so the values that count from it include that rearrangement.", "r²SCAN+rVV10": -0.402, "r²SCAN": -0.377, "PBEsol": -0.342, "LDA": -0.386, "one-shot HSE06": -0.365}, {"member": "Hf0.5Zr0.5O2", "note": "The film leaves its phase with the dopants in the middle, so no value here counts from that. The undoped film may have such a lower form too, whether or not its own record has found one, so this doesn't show that the dopants cause it.", "r²SCAN+rVV10": -0.471, "r²SCAN": -0.434, "PBEsol": -0.385, "LDA": -0.443, "one-shot HSE06": -0.409}], "agreement": {"margin": 0.03, "all methods": {"on_each_member's_sign": {"agree": 3, "disagree": 0}, "on_each_pair's_order": {"agree": 3, "disagree": 0}}, "r²SCAN against r²SCAN+rVV10": {"on_each_member's_sign": {"agree": 3, "disagree": 0}, "on_each_pair's_order": {"agree": 3, "disagree": 0}, "mean_difference": 0.0343, "mean_absolute_difference_as_percent_of_the_mean_size": 7.2, "mean_absolute_difference_in_changes_between_members_as_percent_of_their_mean_size": 10.7}, "PBEsol against r²SCAN+rVV10": {"on_each_member's_sign": {"agree": 3, "disagree": 0}, "on_each_pair's_order": {"agree": 3, "disagree": 0}, "mean_difference": 0.0883, "mean_absolute_difference_as_percent_of_the_mean_size": 18.6, "mean_absolute_difference_in_changes_between_members_as_percent_of_their_mean_size": 39.6}, "LDA against r²SCAN+rVV10": {"on_each_member's_sign": {"agree": 3, "disagree": 0}, "on_each_pair's_order": {"agree": 3, "disagree": 0}, "mean_difference": 0.033, "mean_absolute_difference_as_percent_of_the_mean_size": 7.0, "mean_absolute_difference_in_changes_between_members_as_percent_of_their_mean_size": 26.2}, "one-shot HSE06 against r²SCAN+rVV10": {"on_each_member's_sign": {"agree": 3, "disagree": 0}, "on_each_pair's_order": {"agree": 3, "disagree": 0}, "mean_difference": 0.0643, "mean_absolute_difference_as_percent_of_the_mean_size": 13.6, "mean_absolute_difference_in_changes_between_members_as_percent_of_their_mean_size": 38.3}}}, {"quantity": "the solution energy in the top layer, against the dopants' and the host's own compounds, in eV for each atom of the first-named dopant", "methods_and_checks": ["Single points, in VASP unless another code is named, on r²SCAN+rVV10 structures that the learned potential PET-MAD searched, at 0 K with static nuclei. One-shot HSE06 is HSE06's energy and levels on r²SCAN+rVV10's orbitals, without self-consistency. Each member is in the lowest form that was found to keep its phase and its dopants' depth, and their sites in those needn't be alike. r²SCAN+rVV10's segregation energies, against 4 estimated from annealed surfaces (Y in ZrO2 and Al2O3, Ca in MgO and Mg in Al2O3): 143% off on average (our mark is 50%), and 3 are too large in size; 4 of 4 have the right sign. This missed our marks. Their trends across dopants, and the solution energies, are unchecked. A search with twice the effort, from another seed, found a lower form, by over 0.05 eV a cell, in 3 of 35 of the dopants' depths that keep their phase. The largest gain was 1.05 eV a cell, or 70% of their mean solution energy."], "members": [{"member": "HfO2", "note": "The film leaves its phase with the dopants in the middle, so no value here counts from that. The undoped film may have such a lower form too, whether or not its own record has found one, so this doesn't show that the dopants cause it.", "r²SCAN+rVV10": -1.079, "r²SCAN": -1.092, "PBEsol": -1.036, "LDA": -1.112, "one-shot HSE06": -1.164}, {"member": "ZrO2", "note": "Its record lists doubts. With the dopants in the middle, the bonds of a face's layer change by 0.37 Å, though the film passes our mark, so the values that count from it include that rearrangement.", "r²SCAN+rVV10": -0.867, "r²SCAN": -0.887, "PBEsol": -0.898, "LDA": -0.942, "one-shot HSE06": -1.008}, {"member": "Hf0.5Zr0.5O2", "note": "The film leaves its phase with the dopants in the middle, so no value here counts from that. The undoped film may have such a lower form too, whether or not its own record has found one, so this doesn't show that the dopants cause it.", "r²SCAN+rVV10": -1.064, "r²SCAN": -1.072, "PBEsol": -1.038, "LDA": -1.109, "one-shot HSE06": -1.155}], "agreement": {"margin": 0.03, "all methods": {"on_each_member's_sign": {"agree": 3, "disagree": 0}, "on_each_pair's_order": {"agree": 2, "disagree": 0, "too_close_to_tell": 1}}, "r²SCAN against r²SCAN+rVV10": {"on_each_member's_sign": {"agree": 3, "disagree": 0}, "on_each_pair's_order": {"agree": 2, "disagree": 0, "too_close_to_tell": 1}, "mean_difference": -0.0137, "mean_absolute_difference_as_percent_of_the_mean_size": 1.4, "mean_absolute_difference_in_changes_between_members_as_percent_of_their_mean_size": 5.7}, "PBEsol against r²SCAN+rVV10": {"on_each_member's_sign": {"agree": 3, "disagree": 0}, "on_each_pair's_order": {"agree": 2, "disagree": 0, "too_close_to_tell": 1}, "mean_difference": 0.0127, "mean_absolute_difference_as_percent_of_the_mean_size": 3.3, "mean_absolute_difference_in_changes_between_members_as_percent_of_their_mean_size": 34.9}, "LDA against r²SCAN+rVV10": {"on_each_member's_sign": {"agree": 3, "disagree": 0}, "on_each_pair's_order": {"agree": 2, "disagree": 0, "too_close_to_tell": 1}, "mean_difference": -0.051, "mean_absolute_difference_as_percent_of_the_mean_size": 5.1, "mean_absolute_difference_in_changes_between_members_as_percent_of_their_mean_size": 19.8}, "one-shot HSE06 against r²SCAN+rVV10": {"on_each_member's_sign": {"agree": 3, "disagree": 0}, "on_each_pair's_order": {"agree": 2, "disagree": 0, "too_close_to_tell": 1}, "mean_difference": -0.106, "mean_absolute_difference_as_percent_of_the_mean_size": 10.5, "mean_absolute_difference_in_changes_between_members_as_percent_of_their_mean_size": 26.4}}}, {"quantity": "the change in the top's vacuum level over the bottom's, with the dopants in the top layer, in eV", "methods_and_checks": ["Single points, in VASP unless another code is named, on r²SCAN+rVV10 structures that the learned potential PET-MAD searched, at 0 K with static nuclei. One-shot HSE06 is HSE06's energy and levels on r²SCAN+rVV10's orbitals, without self-consistency. Each member is in the lowest form that was found to keep its phase and its dopants' depth, and their sites in those needn't be alike. It hasn't been checked against measurements. A search with twice the effort, from another seed, found a lower form, by over 0.05 eV a cell, in 3 of 35 of the dopants' depths that keep their phase. The largest gain was 1.05 eV a cell, or 70% of their mean solution energy. A doped film often has several nearly tied forms, and which is lowest can change the vacuum's step by 1 eV, or as much as its whole size."], "members": [{"member": "HfO2", "note": "The film leaves its phase with the dopants in the middle, so no value here counts from that. The undoped film may have such a lower form too, whether or not its own record has found one, so this doesn't show that the dopants cause it.", "r²SCAN+rVV10": -0.31, "r²SCAN": -0.31, "PBEsol": -0.33, "LDA": -0.35}, {"member": "ZrO2", "note": "Its record lists doubts. With the dopants in the middle, the bonds of a face's layer change by 0.37 Å, though the film passes our mark, so the values that count from it include that rearrangement.", "r²SCAN+rVV10": -0.25, "r²SCAN": -0.25, "PBEsol": -0.28, "LDA": -0.28}, {"member": "Hf0.5Zr0.5O2", "note": "The film leaves its phase with the dopants in the middle, so no value here counts from that. The undoped film may have such a lower form too, whether or not its own record has found one, so this doesn't show that the dopants cause it.", "r²SCAN+rVV10": -0.26, "r²SCAN": -0.26, "PBEsol": -0.28, "LDA": -0.3}], "agreement": {"margin": 0.05, "all methods": {"on_each_member's_sign": {"agree": 3, "disagree": 0}, "on_each_pair's_order": {"agree": 0, "disagree": 0, "too_close_to_tell": 3}}, "r²SCAN against r²SCAN+rVV10": {"on_each_member's_sign": {"agree": 3, "disagree": 0}, "on_each_pair's_order": {"agree": 1, "disagree": 0, "too_close_to_tell": 2}, "mean_difference": 0.0, "mean_absolute_difference_as_percent_of_the_mean_size": 0.0, "mean_absolute_difference_in_changes_between_members_as_percent_of_their_mean_size": null}, "PBEsol against r²SCAN+rVV10": {"on_each_member's_sign": {"agree": 3, "disagree": 0}, "on_each_pair's_order": {"agree": 0, "disagree": 0, "too_close_to_tell": 3}, "mean_difference": -0.0233, "mean_absolute_difference_as_percent_of_the_mean_size": 8.5, "mean_absolute_difference_in_changes_between_members_as_percent_of_their_mean_size": null}, "LDA against r²SCAN+rVV10": {"on_each_member's_sign": {"agree": 3, "disagree": 0}, "on_each_pair's_order": {"agree": 1, "disagree": 0, "too_close_to_tell": 2}, "mean_difference": -0.0367, "mean_absolute_difference_as_percent_of_the_mean_size": 13.4, "mean_absolute_difference_in_changes_between_members_as_percent_of_their_mean_size": null}}}]}